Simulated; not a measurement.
{"formula": "GaGeS", "space_group": "R-3m", "property": "electric field gradients and quadrupole couplings", "method": {"name": "r²SCAN+rVV10", "program": "dft", "known_error": "In our tests on 74 crystals, 83 quadrupole couplings of various elements lay typically 10% from the measured ones, and within 25% four times in five, though small ones can be far off."}, "notes": ["The gradients are for atoms at rest. Vzz is the tensor's principal value of largest size. A coupling is the size of eQVzz/h, for the isotope's tabulated quadrupole moment Q (Stone, IAEA, INDC(NDS)-0833, 2021)."], "caution": "The crystal's structure or ground state is in some doubt; see the notes after the results.", "structure": {"cell": {"a": 3.765, "c": 32.453}, "sites": [["Ga", "6c", 0, 0, 0.2447], ["Ge", "6c", 0, 0, 0.3192], ["S", "6c", 0, 0, 0.1185]], "relaxed_in": "r²SCAN+rVV10", "starting_structure": "a calculated one from the Alexandria database"}, "values": {"sites": {"Ga": {"Vzz_1e21_V_per_m2": -7.01, "asymmetry": 0.0, "Vzz_axis": "along c (towards a neighbouring Ge)", "isotope": "69Ga", "quadrupole_coupling_size_MHz": 29.0, "highest_NQR_line_MHz": 14.5}, "Ge": {"Vzz_1e21_V_per_m2": 1.66, "asymmetry": 0.0, "isotope": "73Ge", "quadrupole_coupling_size_MHz": 7.85, "highest_NQR_line_MHz": 1.31}, "S": {"Vzz_1e21_V_per_m2": -9.56, "asymmetry": 0.0, "isotope": "33S", "quadrupole_coupling_size_MHz": 16.0, "highest_NQR_line_MHz": 8.02}}}, "ground_state": {"method": "r²SCAN+rVV10", "program": "dft", "energy_above_hull_meV_per_atom": 50, "magnetic_order": "none"}, "notes_on_the_results": {"notes": ["By Löwdin's projections, Ga's p orbital along the axis of Vzz holds 0.65 electrons, and the two across it 0.50 each on average. These counts move charge from anions to cations, so they compare only between sites with like neighbours, and to about 0.03 electron. In our tests an imbalance of under 0.2 electron followed the gradient poorly.", "The remaining notes are on the crystal's structure and ground state.", "In r²SCAN+rVV10, a gap as narrow as this crystal's is often half the real one, or less."]}, "run_times": {"this_property": ["r²SCAN+rVV10 single point with electric field gradients (6 atoms, 432 k-points): 9 s on 4 vCPUs (AMD EPYC).", "r²SCAN+rVV10 single point (6 atoms, 432 k-points): 10 s on 4 vCPUs (AMD EPYC).", "Together these used 76 vCPU-seconds."]}}